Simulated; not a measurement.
{"formula": "CePd2In", "space_group": "P6_3/mmc", "property": "electric field gradients and quadrupole couplings", "method": {"name": "r²SCAN", "program": "our DFT code", "known_error": "In our tests on 74 crystals, none a known magnet or with a U, 83 quadrupole couplings lay typically 10% from the measured ones, but small ones can be far off, and in four salts with nearly degenerate d orbitals Fe's Mössbauer splittings were mostly 1.6 to 3 times too large."}, "notes": ["The gradients are for atoms at rest. Vzz is the tensor's principal value of largest size. A coupling is the size of eQVzz/h, for the isotope's tabulated quadrupole moment Q (Stone, IAEA, INDC(NDS)-0833, 2021).", "Spin–orbit coupling is left out, which can move the gradients at and beside Ce and In. In our tests it moved some heavy elements' by next to nothing, and Bi's in Bi₂Se₃ by over half.", "The gradient at Pd is what is left of large parts that cancel. In our repeats of gradients over 0.3 × 10²¹ V/m² that passed our other checks, our DFT code's and VASP's sizes differed by over a quarter at 3 of 36 sites of Pd and 12 of 55 of Pt.", "The remaining notes are on the crystal's structure and ground state.", "r²SCAN leaves the 4f electron of trivalent Ce at the Fermi level, which can make an insulator a metal. A partly filled 4f shell has several states in r²SCAN, and a calculation can end in one that is up to 0.1 eV per atom above the lowest.", "r²SCAN can give a metal moments that are too large, or that the real one lacks, and can choose the wrong order."], "caution": "Some of these results are doubtful; see the notes after them.", "values": {"sites": {"Ce": {"Vzz_1e21_V_per_m2": null}, "Pd": {"Vzz_1e21_V_per_m2": 3.0, "asymmetry": 0.03, "isotope": "105Pd", "quadrupole_coupling_size_MHz": 47.9, "highest_NQR_line_MHz": 14.4}, "In": {"Vzz_1e21_V_per_m2": 18.2, "asymmetry": 0.0, "Vzz_axis": "along c", "isotope": "115In", "quadrupole_coupling_size_MHz": 340, "highest_NQR_line_MHz": 56.6}}}, "structure": {"cell": {"a": 4.641, "c": 9.219}, "sites": [["Ce", "2c", "1/3", "2/3", 0.25], ["Pd", "4f", "1/3", "2/3", 0.5804], ["In", "2a", 0, 0, 0]], "relaxed_in": "r²SCAN", "starting_structure": "a measured one from the Crystallography Open Database"}, "ground_state": {"method": "r²SCAN", "program": "our DFT code", "energy_above_hull_meV_per_atom": 3, "magnetic_order": "antiferromagnetic", "kind_of_order_is_decided_in_this_method": false}, "notes_on_the_results": {"notes": ["In 10²¹ V/m², Vzz comes out as −6.13 (asymmetry 0.02) at Ce. That isn't given as a value, since the f shell may be partly filled, and this calculation can't be relied on for which of its orbitals are filled.", "By Löwdin's projections, In's p orbital along the axis of Vzz holds 0.60 electrons, and the two across it 0.80 each on average. These counts move charge from anions to cations, so they compare only between sites with like neighbours, and to about 0.03 electron. In our tests an imbalance of under 0.2 electron followed the gradient poorly.", "At Pd, a coarser mesh of k-points may change the gradient by up to a quarter, or by 0.04 × 10²¹ V/m² where it is small.", "The gradients are those of the magnetic state, whose order, uneven filling of the orbitals or slight distortion can give a site a gradient or an asymmetry that the structure's symmetry forbids. Where it makes a site's atoms differ, the largest is given. Vzz runs from +17.5 to +18.2 at In and from +2.86 to +3.00 at Pd. An NQR line leaves out the hyperfine field of that order, which would split it.", "The remaining notes are on the crystal's structure and ground state.", "Learned potentials relaxed some other structures of this formula and put them higher, and DFT didn't calculate them, so one may still be lower.", "The magnetic order is undecided, since the lowest states are too close to rank with confidence."]}, "run_times": {"this_property": ["Our DFT code, r²SCAN single point with electric field gradients (16 atoms, 588 k-points, spin-polarised): 3.6 min on 32 vCPUs (AMD EPYC).", "Our DFT code, r²SCAN single point with electric field gradients (16 atoms, 288 k-points, spin-polarised): 10 min on 16 vCPUs (AMD EPYC).", "Our DFT code, r²SCAN single point (16 atoms, 288 k-points, spin-polarised): 3.6 min on 16 vCPUs (AMD EPYC).", "Together these used 5.7 vCPU-hours."]}}